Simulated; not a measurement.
{"formula": "CaZn2F6", "space_group": "C2/m", "property": "Seebeck coefficient against doping and temperature", "of": {"carriers": "electrons"}, "method": {"name": "Boltzmann equation at a constant relaxation time, on HSE06's bands with spin–orbit coupling, as our own script fitted them to its levels and r²SCAN's", "program": "The DFT code and BoltzTraP2 26.3.1", "known_error": "In our only tests with gaps over 1 eV in r²SCAN, on three oxides and TiCoSb, whose gaps reach 2.2 eV, it fell short of all 14 measured coefficients, typically by a third."}, "notes": ["BoltzTraP2 interpolated the bands from 341 k-points that symmetry leaves distinct, and misses further points near the edges by about 1 meV.", "Each mass is that of one parabolic band with as many electrons and the same conductivity or Seebeck coefficient.", "The values without an axis are for grains of all orientations side by side. In so low a symmetry the axes are the conductivity's principal ones, which are found anew at each doping and temperature.", "While one sign of carrier conducts, the coefficient depends on how the relaxation time changes with energy, and not on its length. The second set of values has scattering in proportion to the density of states, which in doped crystals missed measurements by more, nearly always falling short, and sometimes had the wrong sign.", "The highest power factor is sought among the dopings of 10¹⁷ to 10²¹ per cm³ that give the coefficient the carriers' own sign, and leave the Fermi level within 0.5 eV of the gap.", "Doping only moves the Fermi level in the static crystal's bands, which is crude at 10²¹ per cm³. Phonon drag and polarons are left out, and whether the crystal can be so doped or so heated isn't calculated.", "The remaining notes are on the crystal's structure and ground state.", "The gap of a halide in r²SCAN is typically 25 to 35% too narrow, by our tests."], "caution": "Some of these results are doubtful; see the notes after them.", "structure": {"cell": {"a": 10.235, "b": 3.87, "c": 7.086, "beta": 119.73}, "sites": [["Ca", "2a", 0, 0, 0], ["Zn", "4i", 0.1737, 0, 0.6054], ["F", "4i", 0.0161, 0, 0.693], ["F", "4i", 0.2829, 0, 0.4074], ["F", "4i", 0.3526, 0, 0.8966]], "relaxed_in": "r²SCAN", "starting_structure": "a calculated one from the Alexandria database"}, "values": {"net_doping_per_cm3": [1e+18, 1e+19, 1e+20, 1e+21], "seebeck_coefficient_microvolt_per_K": {"300 K": [-416, -224, -75, null], "600 K": [-506, -310, -133, null], "900 K": [-560, -362, -176, null]}, "seebeck_coefficient_with_scattering_by_density_of_states_microvolt_per_K": {"300 K": [-368, -182, -50, null], "600 K": [-459, -264, -97, null], "900 K": [-511, -315, -135, null]}, "seebeck_coefficient_by_axis_microvolt_per_K": {"best conducting": {"300 K": [-416, -224, -75, null], "600 K": [-506, -310, -134, null], "900 K": [-560, -363, -177, null]}, "second": {"300 K": [-417, -225, -75, null], "600 K": [-507, -311, -134, null], "900 K": [-561, -364, -178, null]}, "third": {"300 K": [-416, -224, -74, null], "600 K": [-505, -309, -132, null], "900 K": [-558, -361, -175, null]}}, "conductivity_over_relaxation_time_1e18_per_ohm_m_s": {"300 K": [0.051, 0.51, 4.9, null], "600 K": [0.05, 0.5, 4.9, null], "900 K": [0.049, 0.49, 4.8, null]}, "conductivity_over_relaxation_time_by_axis_1e18_per_ohm_m_s": {"best conducting": {"300 K": [0.053, 0.53, 5.1, null], "600 K": [0.052, 0.52, 5.1, null], "900 K": [0.051, 0.51, 5.0, null]}, "second": {"300 K": [0.052, 0.51, 5.0, null], "600 K": [0.051, 0.51, 5.0, null], "900 K": [0.05, 0.5, 4.9, null]}, "third": {"300 K": [0.048, 0.48, 4.6, null], "600 K": [0.047, 0.47, 4.5, null], "900 K": [0.046, 0.46, 4.5, null]}}, "fermi_level_above_the_conduction_band_bottom_eV": {"300 K": [-0.06, 0.01, 0.14, null], "600 K": [-0.17, -0.05, 0.12, null], "900 K": [-0.31, -0.13, 0.09, null]}, "conductivity_mass_in_electron_masses": {"300 K": [0.56, 0.56, 0.57, null], "600 K": [0.57, 0.57, 0.58, null], "900 K": [0.58, 0.58, 0.59, null]}, "seebeck_mass_in_electron_masses": {"300 K": [0.55, 0.55, 0.56, null], "600 K": [0.55, 0.55, 0.56, null], "900 K": [0.56, 0.56, 0.56, null]}, "highest_power_factor_over_relaxation_time_1e10_W_per_m_K2_s": {"300 K": 3.1, "600 K": 8.7, "900 K": 16}, "doping_at_that_power_factor_per_cm3": {"300 K": 4e+19, "600 K": 1e+20, "900 K": 2e+20}, "seebeck_coefficient_at_that_power_factor_microvolt_per_K": {"300 K": -129, "600 K": -131, "900 K": -134}, "gap_of_these_bands_eV": 6.88}, "ground_state": {"method": "r²SCAN", "program": "dft", "energy_above_hull_meV_per_atom": 37, "magnetic_order": "none"}, "notes_on_the_results": {"notes": ["The bands are r²SCAN's, corrected by a fit to HSE06's own levels at 61 k-points. Near the edges the fit misses a point that is left out of it by about 2 meV, on average.", "The bands have a gap of 6.88 eV, against a gap of 5.14 eV in r²SCAN with spin–orbit coupling.", "Within 0.3 eV of their bottom, the conduction bands have minima at Γ (one valley).", "A null Seebeck coefficient at one doping is where the Fermi level would lie over 0.5 eV beyond the gap, which wasn't calculated.", "The remaining notes are on the crystal's structure and ground state.", "Another structure of this formula, one from Alexandria in space group P-31m, lies 20 meV per atom below the crystal."]}, "run_times": {"this_property": ["r²SCAN+SOC single point with band energies, 6 runs (9 atoms, 100 k-points): from 10 s (bands at 31 k-points) to 24 s (bands at 111 k-points) on 16 vCPUs (Intel Xeon), summing to 1.7 min.", "Gaussian-process model of a hybrid's correction to the bands, 3 runs: 1 to 3 s each on 4 vCPUs (Intel Xeon), summing to 6 s.", "HSE06+SOC single point with band energies, 2 runs (9 atoms, 36 k-points, light settings): 57 s (bands at 20 k-points) and 72 s (bands at 28 k-points) on 16 vCPUs (Intel Xeon).", "BoltzTraP2, band interpolation and Boltzmann transport (9 atoms, 6 bands, 341 irreducible k-points): 10 s on 4 vCPUs (Intel Xeon).", "BoltzTraP2, band interpolation and search for valleys (9 atoms, 6 bands, 341 irreducible k-points): 6 s on 4 vCPUs (Intel Xeon).", "Together these used 63 vCPU-minutes."]}}